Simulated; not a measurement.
{"formula": "SiAs2", "space_group": "Pa-3", "property": "the band gap in LAK, TASK, mTASK or HLE17, semilocal stand-ins for a hybrid", "method": {"name": "a meta-GGA made for gaps, starting from the crystal as relaxed in r²SCAN", "program": "VASP 6.6.1", "settings": {"functional": "TASK"}, "run_in": "TASK", "in_general": "Each meta-GGA is self-consistent on the ground state's structure and magnetic order, without spin–orbit coupling. Against measured gaps, our mean signed errors for s–p semiconductors and for insulators over 4.5 eV were: TASK +0.1 and −0.5 eV, mTASK +0.4 and +0.5, LAK −0.2 and −2.4, HLE17 −0.3 and −1.7, and r²SCAN −0.6 and −2.5. All were low for oxides with empty d shells, and TASK averaged −0.7 in oxides and fluorides. VASP gives the levels, and our own scripts find the band edges. Any check in GPAW calls Libxc through a wrapper of our own for LAK and HLE17, and makes some of its PAW files afresh."}, "structure": {"cell": {"a": 6.055}, "sites": [["Si", "4a", 0, 0, 0], ["As", "8c", 0.3853, 0.3853, 0.3853]], "relaxed_in": "r²SCAN", "starting_structure": "a calculated one from the Materials Project"}, "values": {"band_gap_in_TASK_in_eV": 0, "excess_of_the_least_direct_gap_over_the_band_gap_in_TASK_in_eV": null}, "notes_on_the_results": {"notes": ["Band gap in TASK, by VASP, on the structure that r²SCAN gave: none, as the valence and conduction bands overlap, by at least 0.43 eV. The valence bands' top is at a point near k = (0.47, 0, 0), and the conduction bands' bottom at R. Here k is in the reciprocal axes of the conventional cell.", "Band gap in r²SCAN itself, by our DFT code in the ground state: none, so it is a metal."]}, "run_times": {"this_calculation": ["VASP, TASK ground state and band-edge search (12 atoms, 5×5×5 k-mesh): 3.7 min on 16 vCPUs (AMD EPYC)."]}}